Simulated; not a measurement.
{"formula": "La2In5Bi5", "space_group": "C2/m", "property": "orbital make-up of the electronic states", "method": {"name": "r²SCAN+rVV10, with Löwdin's projections of the states", "program": "our DFT code", "known_error": "In our tests on 61 crystals, our DFT code and VASP agreed within 0.05 eV on a centre and 1 point on a share nine times in ten, but another choice of orbitals often changes a share by 10 to 60% of itself, and typically moves a centre by 0.1 eV, or by 0.3 for an early metal's d and 0.7 for a metal's p."}, "notes": ["Our DFT code projects the states on free atoms' orbitals, made orthogonal by Löwdin's method, and our own script averages over energy, so counts and shares are approximate.", "A shell's centre is the mean energy of the middle 80% of its filled states, over all its element's atoms, and its marks are the means around their 10% and 90% points. Its count includes its share of the bonds, so a formally empty shell has one too.", "Energies are from the Fermi level, and states are counted down to −12 eV, or −17 for La 5d, In 5s, In 5p, Bi 6s and Bi 6p. A shell may have gaps between its marks, so its centre is a mean and needn't be a level. Weight in a distant band can pull a mark far out, and the centre too.", "Densities of states are of both spins, and are converged to about 5%, except beside narrow peaks and in dips. Those at the Fermi level are averaged over about 0.1 eV, so beside a steep edge they take in its tail.", "The rest of the states lies in shells that aren't named, such as most elements' outer s, or in no orbital, as between the atoms. Most metals' empty p shells aren't projected on, so their neighbours' counts and shares take in part of that weight.", "The d shell of La is wide enough to take in part of the neighbours' states, so its weight in the filled states and at the Fermi level can be too high.", "The f shell of La is empty in the free atom, so its count is mixed in from other states, and its weight in the filled states and at the Fermi level depends much on the projection.", "These states are calculated without spin–orbit coupling, which would split Bi 6p and In 5p."], "structure": {"cell": {"a": 17.535, "b": 4.844, "c": 10.585, "beta": 125.76}, "sites": [["La", "4i", 0.1458, 0, 0.5348], ["In", "2a", 0, 0, 0], ["In", "4i", 0.0806, 0, 0.8036], ["In", "4i", 0.2028, 0, 0.2467], ["Bi", "2d", 0, 0.5, 0.5], ["Bi", "4i", 0.2905, 0, 0.9379], ["Bi", "4i", 0.4109, 0, 0.7309]], "relaxed_in": "r²SCAN+rVV10", "starting_structure": "a calculated one from the Alexandria database"}, "values": {"filled_shells": {"La 5d": {"electrons_per_atom": 2.2, "centre_eV": -2.32, "lower_mark_eV": null, "upper_mark_eV": -0.6}, "La 4f": {"electrons_per_atom": 0.2, "centre_eV": -1.18, "lower_mark_eV": -3.8, "upper_mark_eV": -0.2}, "In 5s": {"electrons_per_atom": 1.3, "centre_eV": -4.94, "lower_mark_eV": -7.7, "upper_mark_eV": -1.2}, "In 5p": {"electrons_per_atom": 1.7, "centre_eV": null, "lower_mark_eV": null, "upper_mark_eV": -0.7}, "Bi 6s": {"electrons_per_atom": 1.7, "centre_eV": -10.72, "lower_mark_eV": -11.9, "upper_mark_eV": -5.9}, "Bi 6p": {"electrons_per_atom": 3.2, "centre_eV": -2.45, "lower_mark_eV": -5.6, "upper_mark_eV": -0.6}}, "states_at_the_fermi_level_per_eV_per_atom": 0.41, "mean_states_per_eV_per_atom_in_ranges_from_the_fermi_level": {"−1.5 to 0 eV": 0.55, "−0.3 to 0 eV": 0.44, "0 to 0.3 eV": 0.41, "0 to 1.5 eV": 0.56}, "shares_at_the_fermi_level_percent": {"Bi 6p": 42, "In 5p": 22, "La 5d": 14, "In 5s": 11, "La 4f": 5, "Bi 6s": 3, "the rest": 3}, "states_at_the_fermi_level_per_eV_per_atom_of_its_element": {"La 5d": 0.35, "La 4f": 0.12, "In 5s": 0.1, "In 5p": 0.22, "Bi 6s": 0.03, "Bi 6p": 0.41}}, "ground_state": {"method": "r²SCAN+rVV10", "program": "our DFT code", "energy_above_hull_meV_per_atom": 97, "magnetic_order": "none"}, "notes_on_the_results": {"notes": ["Part of In 5p lies far down, among the s bands, which pull its lower mark down to −10.3 eV, and can pull its centre too, which comes out at −3.34 eV, so neither is given as a value.", "Part of La 5d lies far down, among the s bands, which pull its lower mark down to −7.5 eV, so that isn't given as a value.", "Within 1.5 eV of the Fermi level the density of states, per eV and atom and averaged over about 0.1 eV, is highest (0.84) at the upper end of that range. Within 1.5 eV of the Fermi level it is lowest (0.38) at +0.55 eV."]}, "run_times": {"this_property": ["Our DFT code, r²SCAN+rVV10 single point with density of states (12 atoms, 8×8×8 k-mesh, 15×15×15 k-mesh for the density of states): 16 min on 16 vCPUs (Intel Xeon)."]}}